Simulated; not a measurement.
{"formula": "GdMnCl6", "space_group": "C2", "property": "Bader charges", "method": {"name": "r²SCAN+U+rVV10 (U = 1.7 eV on Mn), with Bader's analysis of the density", "program": "our DFT code", "known_error": "In our tests on over 100 crystals, our DFT code's and VASP's mean charges of an element differed by 0.01 e in the median, and by about 0.3 e at most, in perchlorates, where our DFT code's match a calculation with all the electrons."}, "notes": ["Sites are numbered by element in the order of the structure's list, and are given only where an element's atoms differ by 0.05 e or more.", "A Bader charge is not an oxidation state: in a salt it's usually smaller, and in an alloy it also counts how the atoms share the space.", "Our own script averages the atoms' charges, and gives any maximum of the density on a bond between two like atoms of a non-metal or metalloid to those atoms.", "The remaining notes are on the crystal's structure and ground state.", "In our tests on five chlorides and bromides, the gap in r²SCAN with a U was up to 1.5 eV too narrow.", "r²SCAN+U+rVV10 can choose the wrong magnetic order, or give one to a crystal that really has none."], "caution": "The crystal's structure or ground state is in some doubt; see the notes after the results.", "values": {"mean_charges_e": {"Gd": 2.1, "Mn": 1.61, "Cl": -0.62}, "charges_of_unlike_sites_e": {"Cl1": -0.56, "Cl2": -0.65, "Cl3": -0.65}, "mean_basin_volumes_Å3": {"Gd": 16.2, "Mn": 9.5, "Cl": 30.7}}, "structure": {"cell": {"a": 6.359, "b": 11.506, "c": 6.085, "beta": 108.54}, "sites": [["Gd", "2a", 0, 0, 0], ["Mn", "2a", 0, 0.3228, 0], ["Cl", "4c", 0.2254, 0.3237, 0.773], ["Cl", "4c", 0.2299, 0.1702, 0.253], ["Cl", "4c", 0.2336, 0.4714, 0.2537]], "relaxed_in": "r²SCAN+U+rVV10 (U = 1.7 eV on Mn)", "starting_structure": "a calculated one from the Open Quantum Materials Database"}, "ground_state": {"method": "r²SCAN+U+rVV10", "program": "our DFT code", "energy_above_hull_meV_per_atom": 59, "magnetic_order": "ferrimagnetic", "kind_of_order_is_decided_in_this_method": false}, "notes_on_the_results": {"notes": ["The remaining notes are on the crystal's structure and ground state.", "The magnetic order is undecided, since the lowest states are too close to rank with confidence.", "The gap depends on the order: in r²SCAN+U+rVV10 and on the same k-points, another state, with opposed spins and no net moment, has a gap that is 0.12 eV wider."]}, "run_times": {"this_property": ["Our DFT code, r²SCAN+U+rVV10 single point with Bader charges (8 atoms, 192 k-points, spin-polarised): 79 s on 16 vCPUs (Intel Xeon)."]}}